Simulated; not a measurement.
{"formula": "CuGeO3", "space_group": "Pmma", "property": "pair of antisites", "of": {"defect": "Cu and Ge on each other's sites", "charge": 0}, "method": {"name": "r²SCAN+rVV10 supercell, relaxed in a fixed cell", "program": "our DFT code", "known_error": "It wasn't checked against measurement; in our tests larger cells changed it by up to 0.52 eV, and may change it by more where the two atoms aren't neighbours or leave their sites."}, "notes": ["Two nearby atoms of unlike elements, from among Cu and Ge, were exchanged in an antiferromagnetic supercell of 160 atoms that repeats every 12.7 Å, and all atoms were relaxed in the fixed cell.", "Only the neutral defect was calculated, though in a crystal with a gap a charged one may cost less.", "The remaining notes are on the crystal's structure and ground state.", "Without a U, the gap in r²SCAN+rVV10 of a compound with moments on an open d shell can be several times too narrow.", "r²SCAN+rVV10 can choose the wrong magnetic order, or give one to a crystal that really has none."], "structure": {"cell": {"a": 8.23, "b": 2.947, "c": 4.819}, "sites": [["Cu", "2a", 0, 0, 0], ["Ge", "2f", 0.25, 0.5, 0.4337], ["O", "2e", 0.25, 0, 0.6403], ["O", "4j", 0.0776, 0.5, 0.2222]], "relaxed_in": "r²SCAN+rVV10", "starting_structure": "a calculated one from the Materials Project"}, "values": {"energy_to_exchange_two_nearby_atoms_eV": 2.17}, "ground_state": {"method": "r²SCAN+rVV10", "program": "our DFT code", "energy_above_hull_meV_per_atom": 61, "magnetic_order": "antiferromagnetic"}, "notes_on_the_results": {"notes": ["The cheapest pair is Cu–Ge (3.72 Å), whose exchange takes 2.17 eV.", "The mean distance to the atoms that were nearest to each site goes from 1.93 to 1.86 Å with Ge on Cu's site (4 O) and from 1.76 to 1.98 Å with Cu on Ge's site (4 O, which end at 1.81 to 2.30 Å). The distances that shorten by 0.4 Å or more, to under 3.6 Å, are 1 Ge–O from 2.69 to 1.80 Å, 1 Ge–Ge from 3.72 to 3.17 Å and 2 O–O from 3.47 to 2.88 Å.", "The exchanged atoms' moments: Cu +0.5 μB, against +0.7 on its own site. Each is counted in a sphere whose size follows the atom's shortest bond, so part of a change can come from that. The crystal's gap in r²SCAN+rVV10 is 1.65 eV, and the swap leaves 5.0 electrons in it, about 0.6 eV above the valence band (from 0.4 to 0.8 eV in this cell), and 1.0 empty states in it, about 1.2 eV above the valence band. Further empty levels lie down to about 0.2 eV under the conduction band, and further filled levels lie up to about 0.2 eV above the valence band.", "A learned potential (PET-OMat) gave DFT its first guesses, and found no other low minimum by pushing the atoms around this pair, leaving aside any in which it goes back. Also relaxed: another Cu–Ge (3.72 Å), at the same energy; Cu–Ge (3.28 Å), 0.41 eV higher; another Cu–Ge (3.28 Å) from a pushed guess, 0.41 eV higher; another Cu–Ge (3.28 Å) from its first guess, 0.46 eV higher.", "The remaining notes are on the crystal's structure and ground state.", "The crystal's relaxation began in space group Pbam with 80 atoms in the primitive cell, and ended within 0.03 Å of the higher symmetry of space group Pmma.", "An estimate puts this formula's other structure higher. It rests on a stored DFT result in VASP's r²SCAN+rVV10, shifted by a fit to the scale of our DFT code's r²SCAN+rVV10. Only the shift depends on a structure that a learned potential relaxed."]}, "run_times": {"this_property": ["Choice of a supercell: 2 s on 16 vCPUs (Intel Xeon).", "The learned potential PET-OMat, relaxations of a supercell with an antisite pair (160 atoms, 4 defect positions): 2.3 min on 16 vCPUs (AMD EPYC).", "Our DFT code, r²SCAN+rVV10 relaxation in a fixed cell, 6 runs (160 atoms, 4 k-points, spin-polarised): from 2.2 min to 7.7 min (both of those: 6 steps) on 16 vCPUs, summing to 24 min.", "Our DFT code, r²SCAN+rVV10 single point, 9 runs (spin-polarised): from 22 s (80 atoms, 8 k-points) to 5.4 min (160 atoms, 16 k-points) on 16 vCPUs, summing to 20 min.", "Together these used 12 vCPU-hours.", "Its runs, timed or not, include those on the perfect crystal."]}}